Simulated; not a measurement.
{"formula": "Tl4GaI5", "space_group": "I4", "property": "orbital make-up of the electronic states", "method": {"name": "r²SCAN+rVV10, with Löwdin's projections of the states", "program": "our DFT code", "known_error": "In our tests on 61 crystals, our DFT code and VASP agreed within 0.05 eV on a centre and 1 point on a share nine times in ten, but another choice of orbitals often changes a share by 10 to 60% of itself, and typically moves a centre by 0.1 eV, or by 0.3 for an early metal's d and 0.7 for a metal's p."}, "notes": ["Our DFT code projects the states on free atoms' orbitals, made orthogonal by Löwdin's method, and our own script averages over energy, so counts and shares are approximate.", "A shell's centre is the mean energy of the middle 80% of its filled states, over all its element's atoms, and its marks are the means around their 10% and 90% points. Its count includes its share of the bonds, so a formally empty shell has one too.", "Energies are from the valence-band top, and states are counted down to −17 eV. A shell may have gaps between its marks, so its centre is a mean and needn't be a level. Weight in a distant band can pull a mark far out, and the centre too.", "The shares of the highest filled and the lowest empty state are means over any states that are degenerate with them. Those within 0.3 eV can differ, since a flatter band nearby can outweigh that state.", "The rest of the states lies in shells that aren't named, such as most elements' outer s, or in no orbital, as between the atoms.", "These states are calculated without spin–orbit coupling, which would split I 5p and Tl 6p.", "The remaining notes are on the crystal's structure and ground state.", "Without spin–orbit coupling, the gap in r²SCAN+rVV10 of a halide of Tl or Pb is typically about 10% too narrow.", "With spin–orbit coupling a gap in r²SCAN+rVV10 is usually too narrow, so it needn't be nearer the real one than the gap without."], "structure": {"cell": {"a": 10.85, "c": 6.876}, "sites": [["Tl", "8c", 0.093, 0.3029, 0], ["Ga", "2a", 0, 0, 0.505], ["I", "2a", 0, 0, -0.0116], ["I", "8c", 0.1006, 0.2849, 0.4999]], "relaxed_in": "r²SCAN+rVV10", "starting_structure": "a calculated one from the Alexandria database"}, "values": {"filled_shells": {"Tl 6s": {"electrons_per_atom": 2.0, "centre_eV": -4.41, "lower_mark_eV": -5.5, "upper_mark_eV": -0.9}, "Tl 6p": {"electrons_per_atom": 1.0, "centre_eV": null, "lower_mark_eV": null, "upper_mark_eV": -1.3}, "Ga 4s": {"electrons_per_atom": 2.0, "centre_eV": -3.59, "lower_mark_eV": -5.2, "upper_mark_eV": -0.4}, "Ga 4p": {"electrons_per_atom": 1.0, "centre_eV": null, "lower_mark_eV": null, "upper_mark_eV": -1.4}, "I 5p": {"electrons_per_atom": 5.2, "centre_eV": -1.97, "lower_mark_eV": -4.0, "upper_mark_eV": -0.8}}, "shares_within_0.3_eV_of_the_valence_band_top_percent": {"I 5p": 59, "Ga 4s": 22, "Tl 6s": 13, "Tl 6p": 3, "Ga 4p": 1, "the rest": 1}, "shares_within_0.3_eV_of_the_conduction_band_bottom_percent": {"Tl 6p": 63, "Ga 4p": 17, "I 5p": 3, "Tl 6s": 1, "the rest": 16}, "shares_of_the_highest_filled_state_percent": {"I 5p": 62, "Tl 6s": 19, "Ga 4s": 18, "the rest": 1}, "shares_of_the_lowest_empty_state_percent": {"Tl 6p": 66, "Ga 4p": 16, "the rest": 18}}, "ground_state": {"method": "r²SCAN+rVV10", "program": "our DFT code", "energy_above_hull_meV_per_atom": 56, "magnetic_order": "none"}, "notes_on_the_results": {"notes": ["Part of Tl 6p lies far down, among the s bands, which pull its lower mark down to −12.3 eV, and can pull its centre too, which comes out at −3.74 eV, so neither is given as a value.", "Part of Ga 4p lies far down, among the s bands, which pull its lower mark down to −12.3 eV, and can pull its centre too, which comes out at −3.48 eV, so neither is given as a value."]}, "run_times": {"this_property": ["Our DFT code, r²SCAN+rVV10 single point with density of states (10 atoms, 5×5×5 k-mesh, 10×10×10 k-mesh for the density of states): 49 s on 16 vCPUs (AMD EPYC)."]}}